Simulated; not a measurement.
{"formula": "Y2Au4Ga5", "space_group": "Fmmm", "property": "orbital make-up of the electronic states", "method": {"name": "r²SCAN, with Löwdin's projections of the states", "program": "our DFT code", "known_error": "In our tests on 61 crystals, our DFT code and VASP agreed within 0.05 eV on a centre and 1 point on a share nine times in ten, but another choice of orbitals often changes a share by 10 to 60% of itself, and typically moves a centre by 0.1 eV, or by 0.3 for an early metal's d and 0.7 for a metal's p."}, "notes": ["Our DFT code projects the states on free atoms' orbitals, made orthogonal by Löwdin's method, and our own script averages over energy, so counts and shares are approximate.", "A shell's centre is the mean energy of the middle 80% of its filled states, over all its element's atoms, and its marks are the means around their 10% and 90% points. Its count includes its share of the bonds, so a formally empty shell has one too.", "Energies are from the Fermi level, and states are counted down to −12 eV, or −17 for Y 4d, Ga 4s and Ga 4p. A shell may have gaps between its marks, so its centre is a mean and needn't be a level. Weight in a distant band can pull a mark far out, and the centre too.", "Densities of states are of both spins, and are converged to about 5%, except beside narrow peaks and in dips. Those at the Fermi level are averaged over about 0.1 eV, so beside a steep edge they take in its tail.", "The rest of the states lies in shells that aren't named, such as most elements' outer s, or in no orbital, as between the atoms. Most metals' empty p shells aren't projected on, so their neighbours' counts and shares take in part of that weight.", "The d shell of Y is wide enough to take in part of the neighbours' states, so its weight in the filled states and at the Fermi level can be too high.", "These states are calculated without spin–orbit coupling, which would split Au 5d."], "values": {"filled_shells": {"Y 4d": {"electrons_per_atom": 2.1, "centre_eV": -2.9, "lower_mark_eV": -7.4, "upper_mark_eV": -0.5}, "Au 5d": {"electrons_per_atom": 9.6, "centre_eV": -5.46, "lower_mark_eV": -6.7, "upper_mark_eV": -3.9}, "Ga 4s": {"electrons_per_atom": 1.1, "centre_eV": -7.16, "lower_mark_eV": -10.5, "upper_mark_eV": -2.0}, "Ga 4p": {"electrons_per_atom": 2.3, "centre_eV": -4.12, "lower_mark_eV": -8.6, "upper_mark_eV": -0.9}}, "states_at_the_fermi_level_per_eV_per_atom": 0.3, "mean_states_per_eV_per_atom_in_ranges_from_the_fermi_level": {"−1.5 to 0 eV": 0.32, "−0.3 to 0 eV": 0.3, "0 to 0.3 eV": 0.28, "0 to 1.5 eV": 0.36}, "shares_at_the_fermi_level_percent": {"Ga 4p": 36, "Y 4d": 27, "Ga 4s": 13, "Au 5d": 10, "the rest": 15}, "states_at_the_fermi_level_per_eV_per_atom_of_its_element": {"Y 4d": 0.45, "Au 5d": 0.083, "Ga 4s": 0.085, "Ga 4p": 0.24}}, "structure": {"cell": {"a": 5.338, "b": 9.036, "c": 17.902}, "sites": [["Y", "8i", 0, 0, 0.3993], ["Au", "16m", 0, 0.1609, 0.1351], ["Ga", "4a", 0, 0, 0], ["Ga", "8e", 0.25, 0.25, 0], ["Ga", "8f", 0.25, 0.25, 0.25]], "relaxed_in": "r²SCAN", "starting_structure": "a calculated one from the Alexandria database"}, "ground_state": {"method": "r²SCAN", "program": "our DFT code", "energy_above_hull_meV_per_atom": 95, "magnetic_order": "none"}, "notes_on_the_results": {"notes": ["Within 1.5 eV of the Fermi level the density of states, per eV and atom and averaged over about 0.1 eV, is highest (0.48) at +1.25 eV. Within 1.5 eV of the Fermi level it is lowest (0.25) at +0.30 eV."]}, "run_times": {"this_property": ["Our DFT code, r²SCAN single point with density of states (11 atoms, 8×8×8 k-mesh, 15×15×15 k-mesh for the density of states): 48 s on 16 vCPUs (AMD EPYC)."]}}